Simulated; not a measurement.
{"formula": "C4H10ClNO", "space_group": "P-1", "property": "effective masses", "method": {"name": "r²SCAN+rVV10 without spin–orbit coupling or phonons, as the bare bands' conductivity masses, averaged over each edge's carriers at 300 K", "program": "The DFT code and BoltzTraP2 26.3.1"}, "notes": ["A carrier's mass is the harmonic mean over directions.", "The distance to the next band is the least at one k-point, among the states within 0.1 eV of the edge.", "Coordinates of k are in the reciprocal axes of the conventional cell.", "The remaining notes are on the crystal's structure and ground state.", "In a crystal of molecules, the gap in r²SCAN+rVV10 was typically 35 to 45% narrower than by G₀W₀ in our tests."], "caution": "Some of these results are doubtful; see the notes after them.", "values": {"electron_mass_mₑ": 1.4, "electron_masses_by_direction_mₑ": {"at 9° from [01−1]": 0.76, "at 18° from a": 1.4, "at 9° from [111]": 10}, "electron_density_of_states_mass_mₑ": 2.8, "effective_density_of_conduction_states_at_300_K_per_cm3": 1.2e+20, "conduction_bottom_at": "near k = (0.03, −0.39, 0.14)", "distance_to_the_next_conduction_band_eV": 0.22, "hole_mass_mₑ": 5.3, "hole_masses_by_direction_mₑ": {"at 21° from [10−1]": 4.0, "at 13° from [101]": 5.4, "at 6° from b": 7.6}, "hole_density_of_states_mass_mₑ": 6.7, "effective_density_of_valence_states_at_300_K_per_cm3": 4.4e+20, "valence_top_at": "near k = (0.38, −0.44, 0.33)", "distance_to_the_next_valence_band_eV": 0.03}, "structure": {"cell": {"a": 4.956, "b": 7.762, "c": 8.14, "alpha": 99.5, "beta": 104.37, "gamma": 93.8}, "sites": [["C", "2i", 0.0616, 0.3045, 0.3681], ["C", "2i", 0.0724, 0.1569, 0.2169], ["C", "2i", 0.0858, 0.4373, 0.2517], ["C", "2i", 0.2334, 0.8346, 0.4992], ["H", "2i", 0.0825, 0.4785, 0.7681], ["H", "2i", 0.0535, 0.826, 0.387], ["H", "2i", 0.1051, 0.9455, 0.8257], ["H", "2i", 0.149, 0.7246, 0.9872], ["H", "2i", 0.232, 0.3181, 0.4858], ["H", "2i", 0.202, 0.2898, 0.0307], ["H", "2i", 0.2903, 0.5124, 0.2801], ["H", "2i", 0.2707, 0.1008, 0.2287], ["H", "2i", 0.2591, 0.9635, 0.5834], ["H", "2i", 0.4199, 0.8174, 0.4534], ["O", "2i", 0.1983, 0.6971, 0.5911], ["N", "2i", 0.05, 0.2895, 0.0992], ["Cl", "2i", 0.453, 0.2407, 0.8637]], "relaxed_in": "r²SCAN+rVV10", "starting_structure": "a measured one from the Crystallography Open Database"}, "ground_state": {"method": "r²SCAN+rVV10", "program": "dft", "energy_above_hull_meV_per_atom": 217, "magnetic_order": "none"}, "notes_on_the_results": {"notes": ["HSE06 puts the conduction bottom at zone-boundary point k = (0, 0.5, 0), so the electrons' masses may differ from these.", "The remaining notes are on the crystal's structure and ground state.", "Its volume ends 5% smaller than in the measured structure from which it began. The calculation leaves out thermal and zero-point expansion.", "Another structure of this formula, a measured one (COD 2102701) in space group P2_1/c, made of separate Cl and C₄H₁₀ON groups whose atoms are bonded differently, lies 58 meV per atom below the crystal."], "on_the_method": {"known_error": "We have no test on crystals of molecules or on bands as narrow as its holes', whose masses depend strongly on the functional, and whose real carriers often hop as small polarons."}}, "run_times": {"this_property": ["r²SCAN+rVV10 single point with band energies, 6 runs (34 atoms, 40 k-points): from 5 s (bands at 2 k-points) to 21 s (bands at 289 k-points) on 16 vCPUs (AMD EPYC), summing to 78 s.", "BoltzTraP2, band interpolation and Boltzmann transport (34 atoms, 6 bands, 617 irreducible k-points): 9 s on 4 vCPUs (AMD EPYC).", "Together these used 21 vCPU-minutes."]}}